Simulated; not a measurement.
{"layers_of": "SiF", "formula": "SiF", "series": "Only the coverage changes.", "face": "NiSi(010)", "about": "Part of a network of reactions for the thermal atomic layer deposition of NiSi on itself. The slab was cut from the crystal at rev-vdW-DF2's lattice (a = 5.156, b = 3.364, c = 5.600 Å), and is 6.7 Å thick, with its lowest 40% of atoms held and Ni and Si outermost. In rev-vdW-DF2 its surface energy is 16% above that of the lowest face that was tried, (111), at chemical potentials midway between those of the film's equilibria with its two neighbouring solids. In rev-vdW-DF2's tests of this slab with Cl, CO and an adatom, a finer k-mesh than the energies' moved an energy of adsorption by up to 0.01 eV (0.9%), a wider cell (where the site was the same) by 0.05 eV (3.9%), and more held layers by 0.03 eV (2.3%), where the percentages are of those energies' mean size. Large adsorbates in the wide cell also shift the top atoms sideways, by up to 0.5 Å, which those tests don't cover. ", "method": "Plane-wave PAW DFT in our DFT code. rev-vdW-DF2 made the structures and vibrations, from starts that learned potentials proposed, and r²SCAN+rVV10, optB88-vdW and RPBE are single points on those structures. optB88-vdW is close kin to rev-vdW-DF2, so their agreement shows little. RPBE has no dispersion, so it binds large fragments too weakly, to the slab and to each other. A star marks what is adsorbed. Energies are electronic, with no zero-point energy unless they say so. PET-MAD ran with D3 dispersion. The slab is Ni40Si40, with its lowest 32 atoms held, in a cell of 1.16 nm² by 25 Å, with a dipole correction. Its k-mesh is 2×2 shifted for structures and 3×3 shifted for energies, which are extrapolated from a Gaussian smearing of 0.2 eV. Each energy had a search for lower electronic states. rev-vdW-DF2's also tested for a magnet, and the other methods have spin only where it found one. Each layer is the lowest that was found with every copy whole and touching the slab, and with no atom of the slab over about 1.8 Å from its site. It has to repeat with the cell, so an order that doesn't fit is missed. Copies may not come within bonding distance, of about 1.25 single bonds, except by metal, Si or B atoms, or as bare P. Nothing here tests a layer against breaking up, or against a compound of the film.", "known_errors": ["Against 9 binding energies of H, O and small molecules on Ru, Rh and Ir, derived from measurements, the mean absolute error was 0.33 eV (29% of the mean size) in rev-vdW-DF2, 0.49 (43%) in r²SCAN+rVV10, 0.33 (29%) in optB88-vdW and 0.29 (25%) in RPBE. In rev-vdW-DF2, all of them were too strong. RPBE's error is mostly that of NH₃ and two alkanes, which it binds too weakly or not at all. In rev-vdW-DF2, 7 differences between them of over 0.2 eV (0.61 on average) were 25% off, and 100% had the right sign. So rev-vdW-DF2 missed our pass mark (0.2 eV and 25%, with differences under 50% off and 85% right in sign). Trends between faces are barely tested. No measured case had a halogen, a precursor or a large ligand, or was on Mo or a compound.", "Against the 7 densest layers seen in vacuum on Ru and Rh, the mean absolute error was 0.10 of a layer (17% of the mean size) in rev-vdW-DF2, 0.14 (23%) in r²SCAN+rVV10, 0.10 (17%) in optB88-vdW and 0.08 (14%) in RPBE. Ours end where one more molecule binds by under 30 kT, partly at assumed temperatures, and Cl's and Br's were 56% and 31% too dense in rev-vdW-DF2, though slow sticking may limit the measured ones. Against 2 measured falls of binding with coverage on Ru, the mean absolute error was 0.18 eV (41% of the mean size) in rev-vdW-DF2, 0.15 (34%) in r²SCAN+rVV10, 0.18 (40%) in optB88-vdW and 0.07 (16%) in RPBE. So rev-vdW-DF2 met our pass mark (20% in the layers, and 0.2 eV and 50% in the falls). No measured case was of a large ligand, or on Mo or a compound.", "For 42 random fragments and faces, a search twice as long from another seed differed by 0.010 eV a copy on average over 216 counts (4% of their mean change with coverage), and 0.24 at worst, where no atom of the slab had moved by over 0.8 Å. Where one had, it was 0.037 eV a copy on average over 69 counts (11% of their mean change with coverage), and 0.23 at worst.", "In 54 random cases with no spin in the narrower cells, VASP's r²SCAN+rVV10 gave the changes in a copy's mean energy with coverage within 0.011 eV of this program's on average (2.4% of their mean size), and 0.05 eV at worst."], "search": "At each count the learned potential PET-MAD began 64 to 96 relaxations, of ordered and random arrangements and of changes to the lowest. Another learned potential also ranked the lowest, with short anneals. DFT relaxed up to 4 of each count, and a lower one may exist.", "reaction": "HF(g) + SiH4(g) → SiF* + 2.5 H2(g)", "how_to_read": "A further copy's energy is the mean for those added since the row before. Structures have z from the clean slab's highest atom. Only the last listed copy vibrates, with everything else still, and it needn't be a typical one.", "clean_face_in_rev-vdW-DF2": {"sides_Å": [[11.2, 0.0], [-5.6, 10.31]], "repeats_of_its_smallest_cell": 4, "work_function_eV": 5.01, "highest_atoms_Å": "Si 0.46 4.22 -1.63; Si 6.07 4.22 -1.63; Si 0.46 9.38 -1.63; Si 6.07 9.37 -1.63; Si 2.33 1.64 -1.63; Si 7.93 1.64 -1.63; Si 2.33 6.80 -1.62; Si -3.27 6.80 -1.63; Ni 4.52 2.54 -1.64; Ni -1.08 2.54 -1.64; Ni 4.52 7.70 -1.64; Ni -1.08 7.70 -1.64; Ni 3.88 5.13 -1.64; Ni -1.72 5.12 -1.64; Ni 3.88 10.28 -1.64; Ni -1.72 10.28 -1.65; Si 5.20 0.91 -0.01; Si -0.39 0.91 -0.01; Si 5.21 6.07 -0.01; Si -0.39 6.07 -0.01; Si 3.19 3.49 0.00; Si 8.79 3.49 0.00; Si 3.19 8.65 0.00; Si -2.41 8.65 0.00; Ni 1.06 2.65 -0.09; Ni 6.66 2.65 -0.09; Ni 1.06 7.81 -0.09; Ni 6.66 7.81 -0.09; Ni 1.74 0.07 -0.09; Ni 7.34 0.07 -0.09; Ni 1.74 5.23 -0.09; Ni 7.34 5.23 -0.09"}, "layers": [{"copies": 1, "per_nm²": 0.9, "each_further_copy_eV": {"rev-vdW-DF2": -2.1, "r²SCAN+rVV10": -2.2, "optB88-vdW": -2.04, "RPBE": -1.69, "range": "0.51 eV, 25% of their mean size (0.16 eV without RPBE)", "signs": "agree"}, "in_rev-vdW-DF2": {"copies_by_their_bonds": {"Si to 2 Ni and 2 Si": 1}, "bonds_to_the_slab_Å": {"Si–Ni": "2.27 to 2.54", "Si–Si": "2.40 to 2.49"}, "mean_bader_charge_e": 0.15, "work_function_eV": 5.21, "largest_move_of_a_slab_atom_Å": 0.21, "the_last_copy's_wavenumbers_cm-1": "97 116 202 217 294 825", "structure_Å": "F -0.23 9.12 2.85; Si -0.31 9.13 1.24"}}, {"copies": 4, "per_nm²": 3.5, "each_further_copy_eV": {"rev-vdW-DF2": -2.13, "r²SCAN+rVV10": -2.24, "optB88-vdW": -2.07, "RPBE": -1.69, "range": "0.55 eV, 27% of their mean size (0.17 eV without RPBE)", "signs": "agree"}, "mean_of_all_copies_eV": {"rev-vdW-DF2": -2.13, "r²SCAN+rVV10": -2.23, "optB88-vdW": -2.06, "RPBE": -1.69}, "in_rev-vdW-DF2": {"copies_by_their_bonds": {"Si to 2 Ni and 2 Si": 4}, "bonds_to_the_slab_Å": {"Si–Ni": "2.26 to 2.44", "Si–Si": "2.38 to 2.60"}, "to_the_nearest_other_copy_Å": "3.67", "mean_bader_charge_e": 0.17, "work_function_eV": 5.75, "largest_move_of_a_slab_atom_Å": 0.51, "the_last_copy's_wavenumbers_cm-1": "96 118 206 218 298 835", "structure_Å": "F 3.18 6.36 2.87; Si 3.18 6.45 1.26; F -2.42 6.36 2.87; Si -2.42 6.45 1.26; F 0.08 9.41 2.95; Si 0.06 9.15 1.36; F 5.68 9.41 2.95; Si 5.66 9.15 1.36"}}, {"copies": 8, "per_nm²": 6.9, "each_further_copy_eV": {"rev-vdW-DF2": -2.25, "r²SCAN+rVV10": -2.28, "optB88-vdW": -2.19, "RPBE": -1.74, "range": "0.54 eV, 26% of their mean size (0.09 eV without RPBE)", "signs": "agree"}, "mean_of_all_copies_eV": {"rev-vdW-DF2": -2.19, "r²SCAN+rVV10": -2.25, "optB88-vdW": -2.12, "RPBE": -1.72}, "in_rev-vdW-DF2": {"copies_by_their_bonds": {"Si to 2 Ni and 2 Si": 8}, "bonds_to_the_slab_Å": {"Si–Ni": "2.26 to 2.42", "Si–Si": "2.43 to 2.60"}, "to_the_nearest_other_copy_Å": "3.65", "mean_bader_charge_e": 0.19, "work_function_eV": 6.41, "largest_move_of_a_slab_atom_Å": 0.34, "the_last_copy's_wavenumbers_cm-1": "101 118 201 230 314 842", "structure_Å": "F -0.08 4.08 2.91; Si -0.11 3.97 1.30; F -0.08 9.24 2.91; Si -0.11 9.12 1.30; F 8.48 1.51 2.91; Si 8.51 1.39 1.30; F -2.72 6.67 2.91; Si -2.70 6.55 1.30; F 2.87 1.52 2.91; Si 2.90 1.39 1.30; F 2.87 6.67 2.91; Si 2.91 6.55 1.30; F 5.52 9.24 2.91; Si 5.49 9.12 1.30; F 5.52 4.08 2.91; Si 5.49 3.97 1.30"}}, {"copies": 10, "per_nm²": 8.7, "each_further_copy_eV": {"rev-vdW-DF2": -0.76, "r²SCAN+rVV10": -0.89, "optB88-vdW": -0.79, "RPBE": -0.09, "range": "0.80 eV, 126% of their mean size (0.13 eV without RPBE)", "signs": "agree"}, "mean_of_all_copies_eV": {"rev-vdW-DF2": -1.9, "r²SCAN+rVV10": -1.98, "optB88-vdW": -1.86, "RPBE": -1.39}, "in_rev-vdW-DF2": {"copies_by_their_bonds": {"Si to 2 Ni and 2 Si": 6, "Si to 1 Si": 2, "Si to 2 Ni": 2}, "bonds_to_the_slab_Å": {"Si–Ni": "2.22 to 2.46", "Si–Si": "2.39 to 2.67"}, "to_the_nearest_other_copy_Å": "2.29 to 3.08", "contacts_of_bonding_length_between_copies": {"Si–Si": 3}, "mean_bader_charge_e": 0.2, "work_function_eV": 6.35, "largest_move_of_a_slab_atom_Å": 0.35, "the_last_copy_is_bonded": "Si to 2 Ni", "the_last_copy's_wavenumbers_cm-1": "129 147 206 225 382 830", "structure_Å": "F 5.50 9.40 2.88; Si 5.46 9.22 1.28; F 5.48 3.94 2.92; Si 5.50 3.90 1.32; F -1.66 3.22 3.70; Si -1.21 4.04 2.40; F 8.26 1.07 2.85; Si 8.44 1.27 1.27; F 6.56 6.66 3.18; Si 7.40 6.65 1.81; F 0.08 9.59 2.79; Si -0.08 9.17 1.25; F -0.84 7.17 3.41; Si -1.55 6.29 2.26; F 2.88 6.81 2.92; Si 2.90 6.64 1.33; F 2.98 1.25 2.87; Si 2.95 1.29 1.27; F 1.98 3.88 3.18; Si 1.05 3.93 1.86"}}, {"copies": 12, "per_nm²": 10.4, "each_further_copy_eV": {"rev-vdW-DF2": -0.63, "r²SCAN+rVV10": -0.81, "optB88-vdW": -0.59, "RPBE": 0.08, "range": "0.89 eV, 169% of their mean size (0.22 eV without RPBE)", "signs": "differ, but only by RPBE's"}, "mean_of_all_copies_eV": {"rev-vdW-DF2": -1.69, "r²SCAN+rVV10": -1.79, "optB88-vdW": -1.64, "RPBE": -1.15}, "in_rev-vdW-DF2": {"copies_by_their_bonds": {"Si to 2 Ni and 2 Si": 3, "Si to 2 Ni and 1 Si": 3, "Si to 1 Ni and 2 Si": 2, "Si to 1 Si": 2, "Si to 2 Ni": 2}, "bonds_to_the_slab_Å": {"Si–Ni": "2.18 to 2.58", "Si–Si": "2.35 to 2.92"}, "to_the_nearest_other_copy_Å": "2.29 to 2.88", "contacts_of_bonding_length_between_copies": {"Si–Si": 8}, "mean_bader_charge_e": 0.18, "work_function_eV": 6.29, "largest_move_of_a_slab_atom_Å": 0.43, "the_last_copy_is_bonded": "Si to 1 Ni and 2 Si", "the_last_copy's_wavenumbers_cm-1": "88 168 185 273 292 781", "structure_Å": "F 5.37 9.25 2.88; Si 5.43 9.14 1.28; F 4.46 2.22 3.14; Si 4.71 2.78 1.63; F -1.38 3.29 3.80; Si -1.10 4.13 2.47; F 8.46 1.18 2.93; Si 8.53 1.26 1.34; F 6.56 6.81 3.21; Si 7.41 6.75 1.83; F 0.95 9.53 3.09; Si 0.47 9.21 1.59; F -0.71 7.31 3.32; Si -1.53 6.38 2.27; F 7.19 3.96 3.34; Si 6.53 4.15 1.87; F 3.00 6.78 2.90; Si 2.98 6.59 1.31; F 1.20 1.28 3.24; Si 1.84 1.44 1.78; F 2.12 4.05 3.17; Si 1.13 4.09 1.88; F 3.38 -0.67 3.17; Si 3.66 -0.20 1.63"}}, {"copies": 14, "per_nm²": 12.1, "each_further_copy_eV": {"rev-vdW-DF2": -0.45, "r²SCAN+rVV10": -0.46, "optB88-vdW": -0.39, "RPBE": 0.11, "range": "0.57 eV, 162% of their mean size (0.07 eV without RPBE)", "signs": "differ, but only by RPBE's"}, "mean_of_all_copies_eV": {"rev-vdW-DF2": -1.51, "r²SCAN+rVV10": -1.6, "optB88-vdW": -1.47, "RPBE": -0.97}, "in_rev-vdW-DF2": {"copies_by_their_bonds": {"Si to 2 Ni and 1 Si": 4, "Si to 1 Ni and 2 Si": 2, "Si to 1 Si": 2, "Si to 2 Ni and 2 Si": 2, "Si to 1 Ni and 1 Si": 2, "Si to 2 Ni": 1, "no bond to the slab": 1}, "bonds_to_the_slab_Å": {"Si–Ni": "2.21 to 2.63", "Si–Si": "2.36 to 2.91"}, "to_the_nearest_other_copy_Å": "2.33 to 2.78", "contacts_of_bonding_length_between_copies": {"Si–Si": 15}, "mean_bader_charge_e": 0.14, "work_function_eV": 6.61, "largest_move_of_a_slab_atom_Å": 0.57, "the_last_copy_is_bonded": "Si to 2 Ni and 1 Si", "the_last_copy's_wavenumbers_cm-1": "147 172 184 275 337 825", "structure_Å": "F -3.58 9.35 3.19; Si -4.57 9.69 1.97; F 4.73 7.47 3.13; Si 4.92 8.02 1.62; F -2.33 3.50 3.66; Si -1.83 2.73 2.30; F -0.52 9.14 2.96; Si -0.31 9.06 1.37; F 3.63 4.98 3.12; Si 3.65 5.18 1.53; F 2.06 7.07 3.19; Si 1.06 6.62 2.02; F 3.11 1.55 2.89; Si 2.95 1.43 1.30; F 1.36 3.44 3.26; Si 0.52 3.74 1.90; F 10.70 0.82 4.45; Si 10.52 0.73 2.84; F 2.14 9.55 3.64; Si 2.85 10.11 2.31; F 6.02 1.64 3.17; Si 7.07 1.73 1.95; F -0.76 5.53 4.58; Si -0.79 5.53 2.98; F 7.73 6.87 2.76; Si 8.60 6.11 1.61; F 6.29 4.40 2.96; Si 5.93 4.18 1.41"}}, {"copies": 15, "per_nm²": 13.0, "each_further_copy_eV": {"rev-vdW-DF2": 0.3, "r²SCAN+rVV10": 0.07, "optB88-vdW": 0.27, "RPBE": 1.34, "range": "1.27 eV, 257% of their mean size (0.23 eV without RPBE)", "signs": "agree"}, "mean_of_all_copies_eV": {"rev-vdW-DF2": -1.39, "r²SCAN+rVV10": -1.49, "optB88-vdW": -1.35, "RPBE": -0.81}, "in_rev-vdW-DF2": {"copies_by_their_bonds": {"Si to 2 Ni and 1 Si": 4, "Si to 2 Ni": 4, "Si to 1 Ni and 2 Si": 3, "Si to 1 Si": 2, "no bond to the slab": 2}, "bonds_to_the_slab_Å": {"Si–Ni": "2.18 to 2.62", "Si–Si": "2.32 to 2.91"}, "to_the_nearest_other_copy_Å": "2.29 to 2.58", "contacts_of_bonding_length_between_copies": {"Si–Si": 16}, "mean_bader_charge_e": 0.14, "work_function_eV": 6.65, "largest_move_of_a_slab_atom_Å": 0.5, "the_last_copy_is_bonded": "Si to 2 Ni", "the_last_copy's_wavenumbers_cm-1": "155 174 237 255 397 844", "structure_Å": "F 6.93 1.50 2.98; Si 7.95 1.36 1.71; F 1.79 3.92 3.37; Si 0.89 3.89 2.04; F 0.94 9.33 3.09; Si 0.48 9.28 1.53; F 1.80 1.35 3.44; Si 0.88 1.35 2.11; F -4.74 6.48 3.00; Si -3.63 6.63 1.78; F 3.71 8.00 3.41; Si 4.18 9.01 2.25; F -1.78 3.38 3.78; Si -1.33 4.27 2.49; F -3.98 8.88 3.33; Si -4.76 8.98 1.91; F 1.47 6.68 3.34; Si 0.55 6.76 2.01; F 9.78 0.92 4.53; Si 9.92 0.91 2.93; F -1.73 6.96 4.47; Si -1.59 6.56 2.91; F 3.89 5.38 3.00; Si 3.52 5.68 1.47; F 3.87 -0.18 3.17; Si 3.80 -0.10 1.57; F 4.25 2.46 3.04; Si 4.63 2.82 1.52; F 6.99 4.05 3.23; Si 6.47 4.20 1.72"}}, {"copies": 16, "per_nm²": 13.9, "mean_of_all_copies_eV": {"rev-vdW-DF2": -1.19, "r²SCAN+rVV10": -1.27, "optB88-vdW": -1.13, "RPBE": -0.63}, "in_rev-vdW-DF2": {"copies_by_their_bonds": {"Si to 2 Ni and 1 Si": 4, "Si to 1 Ni and 1 Si": 3, "Si to 1 Si": 2, "Si to 1 Ni": 2, "Si to 1 Ni and 3 Si": 1, "Si to 2 Ni and 2 Si": 1, "Si to 3 Ni and 1 Si": 1, "Si to 1 Ni and 2 Si": 1, "Si to 2 Ni and 3 Si": 1}, "bonds_to_the_slab_Å": {"Si–Ni": "2.23 to 2.69", "Si–Si": "2.37 to 2.91"}, "to_the_nearest_other_copy_Å": "2.27 to 2.55", "contacts_of_bonding_length_between_copies": {"Si–Si": 20}, "mean_bader_charge_e": 0.13, "work_function_eV": 6.78, "largest_move_of_a_slab_atom_Å": 1.61, "the_last_copy_is_bonded": "Si to 2 Ni and 1 Si", "the_last_copy's_wavenumbers_cm-1": "147 168 187 255 315 819", "structure_Å": "F -0.69 3.61 4.41; Si -0.68 3.45 2.81; F 3.67 0.82 2.81; Si 2.98 1.32 1.42; F 0.55 6.30 3.14; Si 0.26 5.45 1.80; F 4.84 3.03 3.23; Si 5.27 3.52 1.77; F 1.20 1.16 4.14; Si 0.71 1.38 2.61; F 5.73 6.11 3.58; Si 6.11 5.61 2.09; F 6.29 0.88 3.32; Si 6.38 0.72 1.74; F 2.12 8.75 3.02; Si 1.97 8.95 1.40; F -2.24 5.97 3.30; Si -2.95 6.53 1.94; F 7.63 3.32 3.14; Si 8.34 2.96 1.69; F -0.85 8.52 2.87; Si -0.55 8.89 1.33; F 4.46 8.31 4.41; Si 4.94 8.87 3.00; F 8.94 1.04 4.26; Si 9.58 0.75 2.82; F -3.20 9.04 3.74; Si -4.01 8.66 2.40; F 3.22 6.43 2.72; Si 3.02 6.64 1.12; F 2.42 4.02 3.44; Si 1.84 3.49 2.03"}}], "denser_layers": "With 17 copies PET-MAD's relaxations left no such layer: a copy broke up (30 starts); a copy rose out of contact with the slab (2 starts). DFT didn't try that count. Beyond 15 in the cell further copies bind over 3.5 eV more weakly than a lone one in rev-vdW-DF2, so those rows are forced packings. A real layer may saturate well before that, or take up more by rebuilding the face further.", "unevenness": "In rev-vdW-DF2 these counts lie above patches of a thinner and a denser layer: 4 (0.24 eV a cell). Either the copies gather into islands, or the denser layer rebuilds the face, or the cell or the search missed a lower arrangement.", "lower_structures": ["In rev-vdW-DF2, with 16 in the cell, a start in which a copy broke up ended 2.50 eV a cell lower, so that layer is at best metastable."], "whether_the_methods_agree_on_further_copies": {"margin_eV": 0.05, "on_each_member's_sign": {"agree": 5, "disagree": 2}, "on_each_pair's_order": {"agree": 17, "disagree": 0, "too_close_to_tell": 4}}, "doubts": ["Some of these results are doubtful; see the notes after them."], "notes_on_the_results": {"doubts": ["With 16 in the cell, atoms of the slab move by up to 1.6 Å, which the listed structures don't show. So those energies include a lifting of atoms or a rebuilding of the face, which wasn't searched for itself. They can lie several eV a cell above the lowest, so no further copy's energy is listed between such a row and the next."]}, "run_times": ["a search for a fragment's layers with the learned potential PET-MAD (120 atoms): 7,174 s on 16 vCPUs (Intel Xeon).", "anneals by molecular dynamics, and relaxations with a learned potential, and not DFT, 8 runs (82 to 112 atoms): 98 to 137 s each on one shared H100.", "relaxations with a learned potential, and not DFT, 8 runs (82 to 112 atoms): 1 to 3 s each on one shared H100.", "rev-vdW-DF2 relaxation of a slab in our DFT code, 30 runs (80 to 112 atoms): 40 to 723 s each on 16 vCPUs (AMD EPYC, Intel Xeon).", "rev-vdW-DF2 single point on a slab in our DFT code, with a search for lower electronic states, 10 runs (80 to 112 atoms): 38 to 2,667 s each on 16 vCPUs (AMD EPYC, Intel Xeon).", "r²SCAN+rVV10 single point on a slab in our DFT code, with a search for lower electronic states, 9 runs (80 to 112 atoms): 203 to 479 s each on 16 vCPUs (AMD EPYC, Intel Xeon).", "optB88-vdW single point on a slab in our DFT code, with a search for lower electronic states, 9 runs (80 to 112 atoms): 35 to 190 s each on 16 vCPUs (AMD EPYC, Intel Xeon).", "RPBE single point on a slab in our DFT code, with a search for lower electronic states, 9 runs (80 to 112 atoms): 28 to 147 s each on 16 vCPUs (AMD EPYC, Intel Xeon).", "rev-vdW-DF2 force constants of an adsorbate by finite differences in our DFT code, 8 runs (82 to 112 atoms): 183 to 664 s each on 16 vCPUs (AMD EPYC, Intel Xeon)."]}